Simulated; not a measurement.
{"formula": "BiMg2VO6", "space_group": "Pnma", "property": "the electronic and static permittivities, Born charges and optical vibrations at Γ", "method": {"name": "the dielectric response, starting from the crystal as relaxed in PBE", "program": "our DFT code", "run_in": "PBE", "as_run": ["Our DFT code calculated the response to a field and the vibrations at Γ by perturbation theory in PBE, for the relaxed crystal."], "by_quantity": ["birefringence: PBE, of the electrons alone, at long wavelengths; in size", "refractive index: PBE, of the electrons alone, at long wavelengths"], "in_general": "Perturbation theory gives the electronic permittivity and, except in most magnets, the Born charges. Where it can't take the ground state's functional, another stands in. Harmonic vibrations give the ions' part. Against measurements, r²SCAN's electronic permittivity was typically 5% off (HSE06's 2%), at worst 31% high or 66% low, and the top frequency 3%. Across 120 crystals, r²SCAN's static permittivity was typically 4% off below 20, and 21% above. Our DFT code gives the electrons' response and force constants. A repeat uses VASP. Our own scripts take slopes where runs give only forces or Berry phases, impose symmetry and sum rules, find the modes, and apply Gonze and Lee's formulas."}, "notes": ["Our DFT code calculated the response to a field and the vibrations at Γ by perturbation theory in PBE, for the relaxed crystal."], "structure": {"cell": {"a": 12.441, "b": 5.509, "c": 8}, "sites": [["Bi", "4c", 0.0909, 0.25, 0.0132], ["Mg", "4c", 0.4047, 0.25, 0.1867], ["Mg", "4c", 0.4145, 0.25, 0.8001], ["V", "4c", 0.1988, 0.25, 0.4791], ["O", "4c", 0.2581, 0.25, 0.2883], ["O", "4c", 0.2939, 0.25, 0.6314], ["O", "8d", 0.0075, 0.5024, 0.8285], ["O", "8d", 0.1186, 0.5088, 0.4923]], "relaxed_in": "PBE", "starting_structure": "a calculated one from the Materials Project"}, "values": {"electronic_permittivity": 3.97, "static_permittivity": 13.0, "refractive_index": 1.993, "birefringence": 0.168, "lowest_optical_vibration_at_Γ_in_cm⁻¹": 33, "highest_vibration_at_Γ_without_the_longitudinal_shift_in_cm⁻¹": 938, "highest_vibration_at_Γ_with_the_longitudinal_shift_in_cm⁻¹": 938}, "notes_on_the_results": {"notes": ["Electronic permittivity ε∞, with the ions held: 3.77 along a, 4.41 along b and 3.74 along c, with a mean of 3.97. Well below the gap and above the vibrations, the mean gives a refractive index of 1.993, and the birefringence is 0.168.", "Born charges in e, as means over directions, with their range over an element's sites: Bi +3.39, Mg +2.38, V +3.32, O −2.05 to −1.67.", "Static permittivity, with the ions free and the cell held: 8.55 along a, 19.9 along b and 10.5 along c, with a mean of 13.0. Of the 9.02 that the ions add to the mean, 2.66 comes from the vibration at 61 cm⁻¹ (kinetic energy 40% O, 38% Bi and 18% V) and 1.07 from that at 285 cm⁻¹ (82% O and 16% Mg). The polar vibrations' mean frequency, weighted by what each adds and taken over inverse squares, is 95 cm⁻¹.", "Optical vibrations at Γ, without the longitudinal shift, run from 33 to 938 cm⁻¹, and number 117. The lowest one's kinetic energy is 83% Bi and 10% O, and the highest one's 78% O and 20% V. With the field that a long polar wave brings, the polar vibrations reach 932 cm⁻¹ at most, so the highest frequency is still the 938 of one that isn't polar."]}, "run_times": {"this_calculation": ["Our DFT code, PBE DFPT Γ-point phonons, permittivity and Born charges with their ground state (40 atoms, 16 k-points, 72-point k-mesh for the field's response in a reduced basis): 13 min on 16 vCPUs (AMD EPYC)."]}}